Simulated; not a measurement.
{"formula": "ZrO2", "space_group": "Fm-3m", "property": "orbital make-up of the electronic states", "method": {"name": "r²SCAN, with Löwdin's projections of the states", "program": "our DFT code", "known_error": "In our tests on 61 crystals, our DFT code and VASP agreed within 0.05 eV on a centre and 1 point on a share nine times in ten, but another choice of orbitals often changes a share by 10 to 60% of itself, and typically moves a centre by 0.1 eV, or by 0.3 for an early metal's d and 0.7 for a metal's p."}, "notes": ["Our DFT code projects the states on free atoms' orbitals, made orthogonal by Löwdin's method, and our own script averages over energy, so counts and shares are approximate.", "A shell's centre is the mean energy of the middle 80% of its filled states, over all its element's atoms, and its marks are the means around their 10% and 90% points. Its count includes its share of the bonds, so a formally empty shell has one too.", "What a shell has below the lowest energy that is counted, as in the 2s bands of N, O and F, is left out, so its count can be short.", "Energies are from the valence-band top, and states are counted down to −12 eV. A shell may have gaps between its marks, so its centre is a mean and needn't be a level. Weight in a distant band can pull a mark far out, and the centre too.", "The shares of the highest filled and the lowest empty state are means over any states that are degenerate with them. Those within 0.3 eV can differ, since a flatter band nearby can outweigh that state.", "The rest of the states lies in shells that aren't named, such as most elements' outer s, or in no orbital, as between the atoms. Most metals' empty p shells aren't projected on, so their neighbours' counts and shares take in part of that weight.", "The remaining notes are on the crystal's structure and ground state.", "A real form can lie above another if it is made at high pressure or temperature. DFT can also misrank two forms, as r²SCAN puts rutile above anatase, and hcp Co above bcc.", "The gap in r²SCAN is typically 20 to 30% too narrow, by our tests."], "values": {"filled_shells": {"Zr 4d": {"electrons_per_atom": 1.7, "centre_eV": -3.7, "lower_mark_eV": -5.0, "upper_mark_eV": -1.3}, "O 2p": {"electrons_per_atom": 4.9, "centre_eV": -2.6, "lower_mark_eV": -4.7, "upper_mark_eV": -0.8}}, "shares_within_0.3_eV_of_the_valence_band_top_percent": {"O 2p": 98, "Zr 4d": 1, "the rest": 1}, "shares_within_0.3_eV_of_the_conduction_band_bottom_percent": {"Zr 4d": 97, "O 2p": 2, "the rest": 1}, "shares_of_the_highest_filled_state_percent": {"O 2p": 99, "the rest": 1}, "shares_of_the_lowest_empty_state_percent": {"Zr 4d": 100}}, "structure": {"cell": {"a": 5.089}, "sites": [["Zr", "4a", 0, 0, 0], ["O", "8c", 0.25, 0.25, 0.25]], "relaxed_in": "r²SCAN", "starting_structure": "a measured one from the Crystallography Open Database"}, "ground_state": {"method": "r²SCAN", "program": "our DFT code", "energy_above_hull_meV_per_atom": 56, "magnetic_order": "none"}, "notes_on_the_results": {"notes": ["The remaining notes are on the crystal's structure and ground state.", "The crystal lies 56 meV per atom above another structure of this formula, a measured one (COD 2300296) in space group P2_1/c."]}, "run_times": {"this_property": ["Our DFT code, r²SCAN single point with density of states (3 atoms, 9×9×9 k-mesh, 19×19×19 k-mesh for the density of states): 3 s on 4 vCPUs (AMD EPYC)."]}}